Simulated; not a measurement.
{"molecule": "VCl3(NHMe)", "what": "The cross section and rate for the ionisation of trichloro(methylamido)vanadium by electrons, with its polarisability, in the gas", "formula": "CH4Cl3NV", "ligands": {"NHMe": "methylamido"}, "about": "Each species is calculated as one molecule in vacuum, in its lowest form found. Molecules are chosen to fill series, and some have never been made.", "series": ["The ions of MCl3(NHMe), in the gas", "The ions of VCl3X, in the gas", "The ions of VCl₄₋ₙ(NHMe)ₙ, in the gas"], "method": {"structure": "The lowest form found of the neutral, a doublet, from starts that the learned potential OrbMol-v2 proposed. It was relaxed in ωB97X-D3(BJ), in PySCF.", "cross_section": "The binary-encounter-Bethe (BEB) model of Kim and Rudd (Phys. Rev. A 50, 3954), a formula with no fitted constant, on the binding and kinetic energies of Hartree–Fock orbitals from PySCF 2.15.1. Those are in def2-TZVP. The level with the largest share (46%) of the orbital that ωB97X-D3(BJ)'s ion lacks is moved to ωB97M-V's vertical ionisation energy, as is any that lies above that, and the others keep Hartree–Fock's energies, which are often too deep. The rates depend strongly on those levels, so they're rougher than the peak. It's the total over all the ions that a collision gives, but leaves out excitation followed by autoionisation. Orbitals of like energies are listed together. Atoms beyond Ne have that basis uncontracted, and SBKJC core potentials, after Huo and Kim (Chem. Phys. Lett. 319, 576). Ionisation from those cores is left out.", "on_G₀W₀'s_levels": "The same sum, on ωB97X-D3(BJ)'s orbitals in that basis, with their binding energies from PySCF's G₀W₀ (density-fitted, by analytic continuation), and with no level moved. Each estimates a band of the photoelectron spectrum, without spin–orbit coupling, though beyond about 20 eV a real band often breaks up into satellites. Levels that DFT puts deeper than 40 eV only keep DFT's energies, and are marked so. A level's make-up is Löwdin's, in the free atoms' orbitals. Each spin has levels of its own, which only roughly stand for the ion's multiplets.", "dipole_and_polarisability": "ωB97M-V without its VV10 term, in PySCF, with all electrons in x2c-TZVPPall and diffuse functions. The polarisability is the electronic part alone, from the dipole in small static fields."}, "checks_against_measurements": ["On 1 measured peak cross section of a transition metal's compound, BEB on Hartree–Fock's levels is off by 0.30 Å² (2.0%), but that is too few to judge. BEB on G₀W₀'s levels is off by 9.7%.", "The rates, and the cross sections away from the peak, aren't checked.", "On 23 measured first photoelectron bands of transition metals' compounds (mostly closed shells), G₀W₀ is off by a mean of 0.25 eV (2.6%) and at most 0.7 eV, which passes the limit of 5% that was set beforehand. Their deeper levels aren't checked.", "On 16 measured polarisabilities (of hydrides, halides, three metallocenes and OsO4), ωB97M-V is off by a mean of 0.31 Å³ (3.6%), which passes the limit of 6% that was set beforehand, as do its trends. It had no case like this one, so this counts as unchecked."], "doubts": ["Some of these results are doubtful; see the notes after them."], "vertical_ionisation_energy_eV": {"ωB97M-V": 9.04, "PBE0-D3(BJ)": 8.79, "r²SCAN-D4": 8.24, "B2GP-PLYP-D3(BJ)": 7.1, "CCSD(T)": 8.37}, "Hartree–Fock_orbitals_[binding_eV,kinetic_eV,electrons]": [[11.4, 43.2, 1], [11.5, 23.9, 2], [11.5, 44.0, 1, "moved to the ionisation energy"], [12.0, 23.7, 2], [12.5, 23.3, 3], [12.7, 22.4, 3], [13.3, 30.8, 4], [14.0, 25.8, 2], [15.7, 39.8, 1], [15.9, 48.3, 1], [16.1, 100.0, 2], [16.3, 37.8, 1], [17.8, 31.8, 1], [18.7, 42.9, 2], [19.9, 35.8, 1], [20.7, 40.9, 1], [21.1, 39.1, 1], [26.6, 40.9, 1], [27.2, 39.8, 1], [28.6, 15.8, 6], [33.5, 48.4, 1], [36.1, 54.6, 1], [55.2, 73.7, 3], [60.3, 74.7, 3], [88.2, 40.9, 1], [92.5, 41.1, 1], [308.3, 435.9, 2], [427.1, 601.8, 2]], "BEB_cross_section_Å²": {"10 eV": 0.0656, "12 eV": 0.281, "15 eV": 2.17, "20 eV": 5.96, "30 eV": 11.3, "50 eV": 15.8, "70 eV": 16.7, "100 eV": 16.4, "200 eV": 13.1, "500 eV": 7.71, "1000 eV": 4.69}, "its_peak": {"eV": 75, "Å²": 16.8}, "BEB_rate_coefficient_for_Maxwellian_electrons_m³_per_s": {"kT = 2 eV": {"with_the_methods'_highest_and_lowest_ionisation_energies": [5.6e-16]}, "kT = 3 eV": {"with_the_methods'_highest_and_lowest_ionisation_energies": [3.8e-15]}, "kT = 5 eV": {"with_the_methods'_highest_and_lowest_ionisation_energies": [2.3e-14]}, "kT = 10 eV": {"with_the_methods'_highest_and_lowest_ionisation_energies": [1.2e-13]}}, "on_G₀W₀'s_levels": {"G₀W₀_levels_[binding_eV,kinetic_eV,electrons,make-up]": [[9.4, 92.3, 1, "52% Cl 3p, 44% V 3d"], [10.3, 44.3, 1, "42% N 2p, 39% Cl 3p"], [10.5, 40.2, 1, "46% N 2p, 39% Cl 3p"], [11.3, 24.5, 2, "100% Cl 3p"], [11.8, 25.8, 2, "94% Cl 3p"], [12.1, 28.0, 2, "74% Cl 3p"], [12.3, 24.0, 3, "91% Cl 3p"], [12.5, 28.9, 1, "79% Cl 3p"], [12.6, 34.3, 1, "70% Cl 3p, 22% V 3d"], [12.6, 57.8, 1, "46% Cl 3p, 39% V 3d"], [12.9, 39.3, 4, "76% Cl 3p"], [13.4, 28.5, 2, "62% Cl 3p"], [13.5, 48.1, 2, "27% Cl 3p, 20% V 3d"], [15.6, 40.7, 2, "36% N 2p, 36% C 2p"], [15.9, 29.0, 2, "50% C 2p, 26% H 1s"], [17.4, 38.1, 2, "42% N 2p, 26% C 2p"], [22.6, 41.2, 2, "34% H 1s, 30% C 2s"], [24.6, 16.3, 6, "91% Cl 3s"], [28.1, 50.4, 2, "50% N 2s"], [50.0, 73.7, 2, "98% V 3p", "DFT's"], [51.5, 74.4, 4, "98% V 3p", "DFT's"], [78.7, 40.9, 2, "97% V 3s", "DFT's"], [281.1, 435.5, 2, "99% C 1s", "DFT's"], [393.5, 601.4, 2, "100% N 1s", "DFT's"]], "BEB_cross_section_Å²": {"10 eV": 0.0224, "12 eV": 0.361, "15 eV": 2.77, "20 eV": 7.25, "30 eV": 13.3, "50 eV": 18.2, "70 eV": 19.2, "100 eV": 18.7, "200 eV": 14.8, "500 eV": 8.69, "1000 eV": 5.26}, "its_peak": {"eV": 73, "Å²": 19.2}, "BEB_rate_coefficient_for_Maxwellian_electrons_m³_per_s": {"kT = 2 eV": 3.8e-16, "kT = 3 eV": 3.6e-15, "kT = 5 eV": 2.5e-14, "kT = 10 eV": 1.3e-13}, "agreement": "Its first level, at 9.36 eV, is 4% above ωB97M-V's vertical ionisation energy. Its peak is 15% above that on Hartree–Fock's levels, and its rate at kT = 3 eV is 23% above theirs."}, "in_ωB97M-V": {"dipole_moment_D": 3.84, "mean_polarisability_Å³": 15.5}, "atoms_in_ωB97X-D3(BJ)_Å": "V 0.000 0.000 0.000; Cl -1.511 0.364 1.495; Cl 0.023 -2.002 -0.803; Cl -0.012 1.494 -1.544; C 1.995 -0.622 1.940; N 1.553 0.198 0.826; H 2.163 -0.005 2.828; H 2.918 -1.151 1.686; H 1.231 -1.363 2.179; H 2.206 0.917 0.535", "notes_on_the_results": {"doubts": ["Hartree–Fock's electronic state is only partly like DFT's, so the sum on its levels is rougher than usual.", "ωB97M-V is 0.67 eV from CCSD(T) for the vertical ionisation energy, so the main value is unsure.", "CCSD(T) is unsure, since its triples move it by 1.10 eV for the vertical ionisation energy.", "The double hybrid lies 1.14 eV outside the other functionals' range for the vertical ionisation energy. Either side may be wrong, as where one determinant describes a species badly.", "In the reference determinant of B2GP-PLYP-D3(BJ), VCl3(NHMe) is a mixture of spins (⟨S²⟩ is 1.30, against 0.75 for a pure doublet), which makes B2GP-PLYP-D3(BJ) less sure."]}, "run_times": ["ωB97X-D3(BJ) relaxations of a neutral species, with its vibrations, and its single points in four functionals and with spin–orbit coupling, and its ions at that structure, its Hartree–Fock orbitals and its dipole in small fields, in PySCF (10 atoms): 2,299 s on 8 vCPUs (AMD EPYC).", "ωB97X-D3(BJ) single points of a neutral and its cation, with the neutral's Hartree–Fock orbitals and G0W0 levels, in PySCF (10 atoms): 307 s on 4 vCPUs (AMD EPYC)."]}